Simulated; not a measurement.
{"formula": "Sr2EuTl3", "space_group": "P4/mmm", "property": "Mössbauer parameters", "of": {"nucleus": "151Eu"}, "method": {"name": "r²SCAN", "program": "dft", "known_error": "In our tests its isomer shifts missed 26 measured ones by 1.3 mm/s on average, of a range of 14."}, "notes": ["The parameters are for atoms at rest. Velocities are for the γ ray of 21.54 keV. The coupling is eQVzz, for the ground level's tabulated quadrupole moment Q of +903 mb (Stone, IAEA, INDC(NDS)-0833, 2021).", "The isomer shift is against EuF₃, from the density at the nucleus by a straight line that is fitted to the measured shifts of 26 sites. It spreads the shifts of Eu(II) about half as widely again as they are measured. For Eu(III) it has held only in oxides and a fluoride. Beside Cl and Br, r²SCAN left that ion partly divalent, and its shift 4 mm/s too low. We haven't compared this nucleus's calculated couplings with measured ones.", "Spin–orbit coupling is left out, which can move the gradients at and beside Eu and Tl. In our tests it moved some heavy elements' by next to nothing, and Bi's in Bi₂Se₃ by over half.", "The gradients are those of the magnetic state, whose order, uneven filling of the orbitals or slight distortion can give a site a gradient or an asymmetry that the structure's symmetry forbids.", "In a metal, Eu that is really trivalent or of intermediate valence can come out too nearly divalent, with a shift that is several mm/s too low.", "The remaining notes are on the crystal's structure and ground state.", "r²SCAN puts Eu's filled 4f levels too high, which narrows the gap of a compound of divalent Eu or closes it, and its volume can be 5% too small.", "r²SCAN can choose the wrong magnetic order in a metal."], "caution": "Some of these results are doubtful; see the notes after them.", "values": {"sites": {"Eu": {"isomer_shift_mm_per_s": -8.7, "quadrupole_coupling_mm_per_s": 1.89, "Vzz_1e21_V_per_m2": 1.5, "asymmetry": 0.02, "Vzz_axis": "along c"}}}, "structure": {"cell": {"a": 4.024, "c": 12.111}, "sites": [["Sr", "2g", 0, 0, 0.3295], ["Eu", "1a", 0, 0, 0], ["Tl", "1d", 0.5, 0.5, 0.5], ["Tl", "2h", 0.5, 0.5, 0.1586]], "relaxed_in": "r²SCAN", "starting_structure": "a guess, made by putting other elements into another crystal's structure, and relaxing or resizing it with learned potentials"}, "ground_state": {"method": "r²SCAN", "program": "dft", "energy_above_hull_meV_per_atom": 2, "magnetic_order": "antiferromagnetic"}, "notes_on_the_results": {"notes": ["At Eu, a coarser mesh of k-points changes the quadrupole coupling by 0.11 mm/s.", "No hyperfine field is given, since in our tests at Eu and Gd its contact part was 3 to 8 times the whole measured field."]}, "run_times": {"this_property": ["r²SCAN single point with electric field gradients, 2 runs (12 atoms, spin-polarised): 18 s (216 k-points) and 55 s (480 k-points) on 16 vCPUs."]}}